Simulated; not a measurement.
{"material": "amorphous SiO₂/largely crystalline HfO₂ with an oxide layer of 75% Tb and 25% Sc", "family": "dipole layers between amorphous silica and largely crystalline hafnia", "design": {"dopant": "Sc", "codopant": "Tb", "share": 75}, "added_cations_1e14_per_cm2": {"Sc": 1.81, "Tb": 5.44}, "method": "Learned potentials made this structure. NEP89 quenched the two films, and PET-MAD relaxed them, and then, with every mass set to 25 u, melted the middle of the stack at 5000 K, held it at 3200 K for 4.5 ps, cooled it to 1400 K in 9 ps and then to 100 K, and relaxed it. r²SCAN in our DFT code at 500 eV (PAW, Γ point, dipole correction) then relaxed it for up to 12 steps, towards 0.12 eV/Å. Atoms tagged 0 stayed where the potentials put them, and those tagged 2 moved as one body. The undoped stacks' and crystalline oxides' values were calculated beforehand in our DFT code, with the same PAW files. A threshold shift is the vacuum step of a blank, which is the same stack with a layer of HfO₂, less this stack's. The learned potential is poor for open 4f shells, so it melted Y in place of Tb, and only the DFT relaxation tells the two apart. There Tb is trivalent, with its 4f electrons held in the core, so their levels are left out of the gap.", "check_against_measurements": "This method missed its check: for six elements, differences between mean shifts were 0.32 V off, where 0.25 was allowed and predicting no change gives 0.44. That supports a large change's direction, and not its size. The other quantities are unchecked. Measured with Sc alone, in other stacks: −0.05 V for a whole film of its oxide, with fixed charge taken out (Adachi et al., ECS Transactions 11(4), 157, 2007). No measured shift was compared for Tb.", "limits": "There is no silicon channel, gate metal or fixed charge, and the layer was put at the interface by hand. The potentials have no explicit long-range electrostatics. PET-MAD's energies favour large dipoles more than r²SCAN's do, so it probably exaggerates differences between layers. The slab's free faces can set its gap. The melt's height is fixed by an assumed volume for each oxide, which the added thickness mostly repeats.", "note": "This is one small glass. Its step scatters from glass to glass by 0.6 to 1.2 V, depending on the layer, so only the mean of many is a prediction. A state's shares are as our DFT code divides it among the atoms, and another division would give other shares.", "caution": "Some of these results are doubtful; see the notes after them.", "zero_of_the_shifts": "The blank only adds HfO₂ to HfO₂, which should shift nothing, yet its vacuum step lies 0.26 ± 0.05 V from that of the stack with no layer, for an unknown cause. So the zero of these shifts is unsure by about that much, and those from the blank were mostly more negative than the measured ones. This layer's mean shift is negative from the blank and positive from the stack with no layer, so the calculation doesn't show which way it moves a threshold.", "threshold_shift_of_all_cells_V": {"mean": -0.254, "standard_error": 0.078, "cells": 127, "mean_from_the_stack_with_no_layer": 0.014}, "r2SCAN": {"vacuum_step_hafnia_less_silica_eV": -1.094, "slab_gap_eV": 4.366, "highest_filled_state_shares": {"O": 0.95, "Si": 0.01, "Hf": 0.01, "Sc": 0.01, "Tb": 0.02}, "lowest_empty_state_shares": {"O": 0.49, "Si": 0.01, "Hf": 0.24, "Sc": 0.2, "Tb": 0.05}, "threshold_shift_V": 0.096, "largest_force_left_eV_per_angstrom": 0.077, "dopants": {"Sc": {"effective_coordination_number": 4.19, "oxygen_bond_angstrom": 2.013, "share_of_its_oxygens_on_Si": 0.33, "share_of_its_oxygens_on_Hf": 0.56}, "Tb": {"effective_coordination_number": 5.35, "oxygen_bond_angstrom": 2.274, "share_of_its_oxygens_on_Si": 0.2, "share_of_its_oxygens_on_Hf": 0.72}}, "Si_O_Si_bridges": 43, "oxygens_on_one_Si": 10, "O_O_bonds": 0}, "structure_from_the_learned_potentials": {"cell_angstrom": [10.5, 10.5, 29.0], "elements": "O O Si Si Si Si O Si O O O Si O O O O O O O O Si Si Si Si O O O O O O O Si O O O O O O Si O Si O O O Si Si Si Si O O Si Si Si O O O Si O O O O O O Si Si Si O O O O O O Hf O O O Hf O Hf O O Hf Hf O Hf O O O O Hf O Hf Hf O O O O O O O O O O O O O O O O Hf O O Hf Hf O Hf O O O O Hf Hf Hf O Hf Hf Hf Hf O O O O O O Hf O O O O Hf Hf O O Hf O O Sc O O O Tb O Sc Tb O O O O Tb O O Tb Tb Tb", "tags": "01000011111001110101001001000010001001101101101111101111101100010011000011211122222122212221112211222121211111121222211212121221121122211211212111111111111111111111", "positions_angstrom": [[1.488, 1.186, 6.901], [3.175, 1.469, 9.649], [5.208, 3.607, 6.246], [2.001, 6.512, 8.466], [0.108, 1.765, 7.596], [2.524, 10.424, 6.676], [10.183, 5.57, 11.348], [7.176, 5.903, 13.121], [4.625, 3.08, 11.725], [7.706, 2.754, 14.845], [6.627, 4.492, 12.612], [10.142, 4.735, 7.896], [2.964, 9.984, 8.194], [8.18, 5.699, 14.391], [3.092, 1.603, 13.734], [6.998, 1.965, 11.781], [0.076, 7.246, 5.102], [8.763, 0.595, 13.067], [6.92, 10.474, 6.114], [5.342, 9.245, 12.948], [5.449, 0.636, 6.448], [6.545, 5.991, 6.387], [3.674, 6.312, 10.819], [3.738, 6.014, 6.11], [5.057, 3.62, 7.862], [6.577, 3.885, 10.009], [7.717, 6.801, 5.631], [5.443, 2.107, 5.769], [2.614, 6.814, 5.278], [1.752, 9.341, 5.744], [2.434, 6.977, 9.943], [5.653, 4.68, 8.925], [9.348, 0.839, 7.087], [1.266, 7.563, 7.47], [4.583, 9.937, 10.426], [9.539, 5.99, 7.075], [3.376, 6.123, 7.695], [1.466, 1.095, 11.688], [9.427, 7.037, 11.539], [9.103, 8.836, 6.217], [5.989, 8.448, 14.243], [0.48, 1.601, 9.178], [10.342, 3.314, 7.116], [9.407, 2.819, 11.458], [6.17, 3.36, 11.509], [9.23, 7.217, 6.031], [1.703, 1.857, 10.26], [8.54, 1.44, 11.66], [4.491, 5.303, 9.852], [9.425, 4.26, 9.285], [10.222, 4.036, 10.708], [4.172, 0.146, 9.073], [1.55, 1.224, 13.344], [5.985, 6.834, 13.784], [7.886, 6.677, 11.92], [9.29, 8.091, 10.262], [8.247, 9.341, 9.93], [7.96, 9.428, 8.311], [1.315, 3.46, 10.703], [8.739, 0.313, 10.479], [6.523, 4.466, 5.82], [3.907, 4.44, 5.682], [3.986, 0.092, 5.928], [5.412, 8.904, 11.348], [1.427, 7.761, 5.854], [8.323, 10.082, 6.885], [4.752, 7.468, 11.162], [3.123, 5.615, 12.137], [5.176, 6.732, 5.92], [1.083, 5.178, 8.506], [6.45, 5.825, 8.038], [5.37, 0.556, 8.067], [7.606, 7.129, 19.477], [4.024, 4.136, 14.499], [7.548, 4.228, 22.076], [7.793, 0.2, 18.147], [5.856, 4.419, 18.443], [9.343, 8.168, 19.588], [7.549, 8.009, 23.455], [0.553, 6.762, 21.873], [4.048, 4.233, 22.085], [5.799, 5.344, 22.359], [4.046, 8.012, 23.46], [9.366, 0.318, 20.281], [5.799, 0.1, 22.367], [0.548, 4.232, 22.085], [9.298, 1.463, 23.848], [5.684, 8.033, 19.354], [2.297, 1.468, 23.855], [4.048, 2.764, 23.479], [5.798, 1.465, 23.845], [0.492, 1.625, 19.779], [7.734, 1.416, 19.746], [9.287, 2.821, 20.184], [2.298, 9.16, 23.892], [2.298, 3.912, 23.898], [4.179, 5.725, 18.068], [2.172, 0.208, 20.211], [9.295, 3.908, 23.897], [0.551, 9.486, 22.075], [4.041, 1.514, 21.892], [2.478, 8.058, 19.663], [2.297, 6.717, 23.838], [4.549, 2.93, 18.556], [7.547, 1.51, 21.89], [0.671, 8.164, 17.9], [2.211, 5.934, 16.044], [5.812, 5.497, 20.186], [0.305, 2.985, 18.252], [9.367, 9.346, 17.636], [5.823, 0.671, 20.159], [4.036, 6.762, 21.874], [9.76, 9.376, 14.066], [0.55, 8.01, 23.46], [5.8, 9.156, 23.887], [2.298, 0.106, 22.373], [7.548, 9.483, 22.069], [2.341, 5.581, 20.218], [7.451, 9.172, 14.421], [4.046, 9.487, 22.075], [9.268, 4.248, 18.768], [0.548, 2.763, 23.479], [4.065, 6.84, 19.791], [9.299, 6.713, 23.827], [7.763, 4.409, 15.789], [9.298, 5.344, 22.359], [2.298, 5.35, 22.364], [3.908, 1.384, 19.711], [7.44, 3.069, 18.471], [5.801, 3.91, 23.898], [7.682, 5.572, 18.112], [2.363, 2.621, 16.64], [5.796, 6.716, 23.825], [0.55, 1.515, 21.892], [7.548, 2.761, 23.476], [5.838, 0.71, 15.858], [9.256, 5.671, 20.238], [9.297, 9.153, 23.885], [9.582, 4.293, 16.518], [7.52, 0.818, 14.845], [9.3, 0.1, 22.368], [3.865, 0.003, 18.158], [7.546, 6.756, 21.871], [0.598, 7.014, 19.732], [0.697, 2.428, 14.015], [6.91, 8.992, 10.768], [3.176, 3.747, 12.793], [10.035, 7.895, 12.775], [0.991, 10.319, 13.984], [5.845, 4.529, 16.399], [4.122, 2.238, 15.556], [5.158, 8.307, 15.637], [2.072, 9.631, 18.486], [4.255, 5.999, 15.609], [2.296, 2.661, 19.875], [0.437, 5.576, 18.349], [0.454, 0.349, 18.032], [9.179, 0.362, 15.808], [0.303, 2.141, 16.174], [9.859, 8.384, 15.762], [7.7, 8.18, 17.663], [0.27, 6.443, 16.339], [2.333, 4.161, 18.302], [5.908, 9.571, 17.58]]}, "structure_after_r2SCAN": {"cell_angstrom": [10.5, 10.5, 29.0], "elements": "O O Si Si Si Si O Si O O O Si O O O O O O O O Si Si Si Si O O O O O O O Si O O O O O O Si O Si O O O Si Si Si Si O O Si Si Si O O O Si O O O O O O Si Si Si O O O O O O Hf O O O Hf O Hf O O Hf Hf O Hf O O O O Hf O Hf Hf O O O O O O O O O O O O O O O O Hf O O Hf Hf O Hf O O O O Hf Hf Hf O Hf Hf Hf Hf O O O O O O Hf O O O O Hf Hf O O Hf O O Sc O O O Tb O Sc Tb O O O O Tb O O Tb Tb Tb", "tags": "01000011111001110101001001000010001001101101101111101111101100010011000011211122222122212221112211222121211111121222211212121221121122211211212111111111111111111111", "positions_angstrom": [[1.488, 1.186, 6.901], [3.248, 1.508, 9.552], [5.208, 3.607, 6.246], [2.001, 6.512, 8.466], [0.108, 1.765, 7.596], [2.524, 10.424, 6.676], [10.366, 5.543, 11.257], [7.375, 5.846, 12.898], [4.684, 3.048, 11.641], [8.069, 2.65, 14.623], [6.756, 4.415, 12.542], [10.142, 4.735, 7.896], [2.964, 9.984, 8.194], [8.478, 5.678, 14.086], [3.458, 1.234, 13.477], [7.092, 1.921, 11.684], [0.076, 7.246, 5.102], [8.949, 0.549, 12.884], [6.92, 10.474, 6.114], [5.467, 9.213, 12.88], [5.449, 0.636, 6.448], [6.545, 5.991, 6.387], [3.704, 6.318, 10.814], [3.738, 6.014, 6.11], [5.057, 3.62, 7.862], [6.622, 3.88, 9.956], [7.717, 6.801, 5.631], [5.443, 2.107, 5.769], [2.614, 6.814, 5.278], [1.752, 9.341, 5.744], [2.438, 6.958, 9.949], [5.653, 4.68, 8.925], [9.348, 0.839, 7.087], [1.266, 7.563, 7.47], [4.632, 9.95, 10.412], [9.539, 5.99, 7.075], [3.376, 6.123, 7.695], [1.603, 0.933, 11.505], [9.575, 6.997, 11.361], [9.103, 8.836, 6.217], [6.215, 8.386, 14.084], [0.496, 1.595, 9.158], [10.342, 3.314, 7.116], [9.516, 2.799, 11.412], [6.226, 3.305, 11.437], [9.23, 7.217, 6.031], [1.775, 1.831, 10.161], [8.64, 1.423, 11.532], [4.487, 5.28, 9.852], [9.443, 4.239, 9.28], [10.328, 4.006, 10.649], [4.172, 0.146, 9.073], [1.898, 1.13, 13.11], [6.213, 6.789, 13.57], [8.029, 6.568, 11.639], [9.401, 8.083, 10.119], [8.322, 9.32, 9.883], [7.96, 9.428, 8.311], [1.412, 3.414, 10.631], [8.825, 0.309, 10.35], [6.523, 4.466, 5.82], [3.907, 4.44, 5.682], [3.986, 0.092, 5.928], [5.486, 8.897, 11.283], [1.427, 7.761, 5.854], [8.323, 10.082, 6.885], [4.804, 7.474, 11.075], [3.207, 5.636, 12.167], [5.176, 6.732, 5.92], [1.083, 5.178, 8.506], [6.45, 5.825, 8.038], [5.37, 0.556, 8.067], [7.891, 6.92, 19.08], [4.14, 3.946, 14.323], [7.825, 4.045, 21.625], [8.063, 0.06, 17.753], [6.101, 4.244, 17.989], [9.629, 7.97, 19.218], [7.826, 7.826, 23.004], [0.83, 6.58, 21.422], [4.325, 4.051, 21.634], [6.076, 5.162, 21.908], [4.323, 7.829, 23.01], [9.635, 0.133, 19.818], [6.076, -0.082, 21.916], [0.825, 4.05, 21.634], [9.575, 1.28, 23.396], [5.974, 7.858, 19.047], [2.574, 1.285, 23.404], [4.325, 2.581, 23.028], [6.075, 1.282, 23.394], [0.772, 1.455, 19.331], [8.006, 1.275, 19.325], [9.571, 2.651, 19.766], [2.575, 8.978, 23.441], [2.575, 3.73, 23.447], [4.461, 5.581, 17.631], [2.451, 0.046, 19.77], [9.572, 3.726, 23.446], [0.828, 9.304, 21.624], [4.318, 1.332, 21.441], [2.796, 7.904, 19.223], [2.574, 6.535, 23.387], [4.795, 2.765, 18.058], [7.824, 1.328, 21.439], [0.961, 7.988, 17.523], [2.435, 5.697, 15.75], [6.101, 5.3, 19.738], [0.541, 2.806, 17.806], [9.631, 9.188, 17.374], [6.082, 0.5, 19.675], [4.313, 6.58, 21.424], [9.942, 9.334, 13.87], [0.827, 7.828, 23.009], [6.077, 8.973, 23.436], [2.575, -0.077, 21.922], [7.825, 9.3, 21.618], [2.615, 5.422, 19.77], [7.694, 9.077, 14.183], [4.324, 9.305, 21.624], [9.535, 4.07, 18.346], [0.825, 2.58, 23.028], [4.35, 6.672, 19.365], [9.576, 6.53, 23.376], [8.049, 4.368, 15.466], [9.575, 5.161, 21.908], [2.575, 5.168, 21.913], [4.153, 1.245, 19.262], [7.695, 2.912, 18.064], [6.078, 3.727, 23.447], [7.967, 5.389, 17.611], [2.566, 2.334, 16.303], [6.073, 6.533, 23.374], [0.827, 1.332, 21.441], [7.825, 2.578, 23.024], [6.088, 0.559, 15.623], [9.488, 5.478, 19.803], [9.574, 8.971, 23.434], [9.904, 4.174, 16.091], [7.747, 0.743, 14.646], [9.577, -0.083, 21.917], [4.095, -0.103, 17.711], [7.824, 6.574, 21.42], [0.924, 6.846, 19.304], [1.318, 2.589, 13.592], [7.002, 8.969, 10.744], [3.157, 3.696, 12.698], [10.198, 7.856, 12.578], [1.111, 10.462, 13.939], [6.109, 4.392, 15.972], [4.379, 2.008, 15.296], [5.407, 8.201, 15.471], [2.348, 9.474, 18.036], [4.486, 5.869, 15.263], [2.556, 2.513, 19.423], [0.684, 5.408, 17.949], [0.734, 0.172, 17.631], [9.406, 0.237, 15.544], [0.532, 1.996, 15.714], [10.099, 8.284, 15.488], [7.964, 8.017, 17.335], [0.484, 6.283, 15.928], [2.57, 4.02, 17.807], [6.16, 9.45, 17.342]]}, "notes_on_the_results": {"known_limit": "Where our DFT code holds a lanthanide's 4f shell in the core, it uses pslibrary's PAW files with an added f projector. That projector was set by agreement with VASP, so a repeat in VASP isn't wholly independent. "}, "run_times": ["melt and quench of 2 cells with the learned potential PET-MAD, 64 runs (164 atoms): 1,965 to 4,419 s each on 4 vCPUs (AMD EPYC, Intel Xeon).", "r²SCAN relaxation in our DFT code, 128 runs (164 atoms): 109 to 863 s each on 16 vCPUs (AMD EPYC, Intel Xeon).", "HSE06 single point in our DFT code, 4 runs (164 atoms): 542 to 845 s each on 16 vCPUs (AMD EPYC, Intel Xeon)."]}